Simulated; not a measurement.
{"formula": "Sc2NiZn16", "space_group": "R3m", "property": "orbital make-up of the electronic states", "method": {"name": "r²SCAN, with Löwdin's projections of the states", "program": "our DFT code", "known_error": "In our tests on 61 crystals, our DFT code and VASP agreed within 0.05 eV on a centre and 1 point on a share nine times in ten, but another choice of orbitals often changes a share by 10 to 60% of itself, and typically moves a centre by 0.1 eV, or by 0.3 for an early metal's d and 0.7 for a metal's p."}, "notes": ["Our DFT code projects the states on free atoms' orbitals, made orthogonal by Löwdin's method, and our own script averages over energy, so counts and shares are approximate.", "A shell's centre is the mean energy of the middle 80% of its filled states, over all its element's atoms, and its marks are the means around their 10% and 90% points. Its count includes its share of the bonds, so a formally empty shell has one too.", "In our tests against measurement (in arXiv:1505.05245 and arXiv:2007.11150), r²SCAN put the d states of Zn and Cd 1.6 to 3.2 eV too high.", "Energies are from the Fermi level, and states are counted down to −12 eV, or −17 for Sc 3d and Zn 3d. A shell may have gaps between its marks, so its centre is a mean and needn't be a level. Weight in a distant band can pull a mark far out, and the centre too.", "Densities of states are of both spins, and are converged to about 5%, except beside narrow peaks and in dips. Those at the Fermi level are averaged over about 0.1 eV, so beside a steep edge they take in its tail.", "The d shell of Sc is wide enough to take in part of the neighbours' states, so its weight in the filled states and at the Fermi level can be too high."], "caution": "Some of these results are doubtful; see the notes after them.", "values": {"filled_shells": {"Sc 3d": {"electrons_per_atom": 2.3, "centre_eV": -1.54, "lower_mark_eV": -5.6, "upper_mark_eV": -0.2}, "Ni 3d": {"electrons_per_atom": 9.1, "centre_eV": -1.52, "lower_mark_eV": -2.6, "upper_mark_eV": -0.8}, "Zn 3d": {"electrons_per_atom": 10.0, "centre_eV": -7.78, "lower_mark_eV": -8.6, "upper_mark_eV": -7.2}}, "states_at_the_fermi_level_per_eV_per_atom": 0.37, "mean_states_per_eV_per_atom_in_ranges_from_the_fermi_level": {"−1.5 to 0 eV": 0.49, "−0.3 to 0 eV": 0.4, "0 to 0.3 eV": 0.29, "0 to 1.5 eV": 0.26}, "shares_at_the_fermi_level_percent": {"Sc 3d": 35, "Ni 3d": 10, "Zn 3d": 2, "the rest": 54}, "states_at_the_fermi_level_per_eV_per_atom_of_its_element": {"Sc 3d": 1.22, "Ni 3d": 0.67, "Zn 3d": 0.008}}, "structure": {"cell": {"a": 8.679, "c": 12.806}, "sites": [["Sc", "3a", 0, 0, 0], ["Sc", "3a", 0, 0, 0.3391], ["Ni", "3a", 0, 0, 0.5664], ["Zn", "3a", 0, 0, 0.7635], ["Zn", "9b", 0.1624, 0.8376, 0.4985], ["Zn", "9b", 0.1649, 0.8351, 0.1493], ["Zn", "9b", 0.173, 0.827, 0.8483], ["Zn", "18c", 0.0384, 0.3714, 0.331]], "relaxed_in": "r²SCAN", "starting_structure": "a calculated one from the Alexandria database"}, "ground_state": {"method": "r²SCAN", "program": "our DFT code", "energy_above_hull_meV_per_atom": 23, "magnetic_order": "none"}, "notes_on_the_results": {"notes": ["Within 1.5 eV of the Fermi level the density of states, per eV and atom and averaged over about 0.1 eV, is highest (0.76) at the lower end of that range. Within 1.5 eV of the Fermi level it is lowest (0.21) at +0.95 eV.", "The rest of the states lies in shells that aren't named, such as most elements' outer s, or in no orbital, as between the atoms. At the Fermi level it is so large that the named shells are a poor description. Most metals' empty p shells aren't projected on, so their neighbours' counts and shares take in part of that weight."]}, "run_times": {"this_property": ["Our DFT code, r²SCAN single point with density of states (19 atoms, 6×6×6 k-mesh, 10×10×10 k-mesh for the density of states): 77 s on 16 vCPUs (AMD EPYC)."]}}